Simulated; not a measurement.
{"formula": "RbTlPaCl6", "space_group": "P-31c", "property": "band gap", "method": {"name": "HSE06, without phonons or spin–orbit coupling", "program": "dft", "known_error": "We have no test on such magnets, and in our tests on four magnetic dioxides of actinides HSE06 missed the measured gap by 0.3 eV on average."}, "notes": ["Spin–orbit coupling, which is left out, splits a partly filled f shell, and may change this gap markedly.", "The remaining notes are on the crystal's structure and ground state.", "Few compounds of Pa have been made, so a missing competing phase is likelier than usual.", "A partly filled 5f shell has several states in r²SCAN, and a calculation can end in one that is up to 0.1 eV per atom above the lowest, with another gap and another ranking of the magnetic orders.", "r²SCAN puts the filled 5f levels of protactinium too high and the empty ones too low, so the real gap may be much wider than r²SCAN's, as it was by 1.5 to 2 eV in our tests of three dioxides.", "r²SCAN+rVV10 can choose the wrong magnetic order, or give one to a crystal that really has none."], "caution": "The crystal's structure or ground state is in some doubt; see the notes after the results.", "values": {"band_gap_eV": 3.34, "gap_type": "direct", "valence_top_at": "M", "conduction_bottom_at": "M", "least_direct_gap_eV": 3.34, "band_gap_with_spin_orbit_eV": null}, "structure": {"cell": {"a": 7.945, "c": 11.393}, "sites": [["Rb", "2c", "1/3", "2/3", 0.25], ["Tl", "2b", 0, 0, 0], ["Pa", "2d", "2/3", "1/3", 0.25], ["Cl", "12i", 0.059, 0.388, 0.6197]], "relaxed_in": "r²SCAN+rVV10", "starting_structure": "a calculated one from the Alexandria database"}, "ground_state": {"method": "r²SCAN+rVV10", "program": "dft", "energy_above_hull_meV_per_atom": 43, "band_gap_eV": 1.29, "band_gap_with_spin_orbit_eV": 0.99, "magnetic_order": "ferromagnetic", "kind_of_order_is_decided_in_this_method": false}, "notes_on_the_results": {"notes": ["Both edges belong to the majority spin.", "The valence bands are as high at Γ, to within 0.01 eV.", "HSE06 with spin–orbit coupling isn't set up here for magnets. The change that the coupling makes in r²SCAN+rVV10 would leave a gap of 3.03 eV, but what it does to this partly filled shell there needn't hold in HSE06.", "The remaining notes are on the crystal's structure and ground state.", "The ground state's moments on protactinium are the spins alone, without the orbital moments that spin–orbit coupling brings. The real moments on protactinium, and their order, may be quite different, or they may vanish.", "The magnetic order is undecided, since the lowest states are too close to rank with confidence. The spins lie 7.3 Å or more apart and hardly couple, so they would be paramagnetic at all but the lowest temperatures."]}, "run_times": {"this_property": ["HSE06 single point with band energies (18 atoms, 18 k-points, bands at 3 k-points, spin-polarised): 2.8 min on 16 vCPUs (AMD EPYC).", "HSE06 single point with band energies (18 atoms, 18 k-points, bands at 3 k-points, spin-polarised): 4.1 min on 32 vCPUs (Intel Xeon).", "PBEsol+U single point, 2 runs (18 atoms, 2×2×2 k-mesh, spin-polarised): 26 to 29 s each on 4 vCPUs (Intel Xeon).", "PBEsol+U search for the lowest filling of the orbitals (18 atoms, 2×2×2 k-mesh, spin-polarised, light settings): 21 s on 4 vCPUs (Intel Xeon).", "Together these used 3.0 vCPU-hours."]}}